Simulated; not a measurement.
{"material": "amorphous MgO on InGaAs₂", "family": "amorphous insulators on silicon, germanium and other cubic channels", "design": {"channel": "InGaAs2", "host": "Mg", "guest": null, "share": 0.5, "nitrogen": 0}, "what": "one periodic stack of amorphous MgO and InGaAs₂(001), with two interfaces", "formula": "Ga24In24Mg91As40O103", "method": "A stack is periodic, with two abrupt interfaces on InGaAs₂(001), and has no native oxide, interlayer, hydrogen or fixed charge. Both of the channel's faces end in Ga and In. The insulator has just enough extra anions to take the electrons of the faces' cut bonds. The channel is an unstrained, ordered cell of eight atoms, and not a random alloy. The insulator was melted and quenched between the faces by the learned potential PET-MAD, with every mass set to 25 u, under restraints that keep the channel whole, its back bonds free of anions, the anions apart and the film unpolarised. Then r²SCAN relaxed it for up to about eight steps at one k-point, with the channel's inner planes held, and lined up the two sides by the potentials at their atoms. The insulator's edges are medians over 6 cells of the glass alone, which PET-MAD quenched and r²SCAN relaxed. They are from PBE0 with 1/ε∞ of exact exchange, in one snapshot of PET-MAD's zero-point and 300 K vibrations. The channel's edges are HSE06's at r²SCAN's lattice, with the valence edge raised as spin–orbit coupling raises r²SCAN's. The code is our DFT code, but for the channel's lattice and spin–orbit shift and the glass's ε∞, which are VASP's.", "check_against_measurements": {"summary": "This method failed its check, against internal photoemission from one group on 12 channels and photoemission from seven groups on silicon. Between channels, a change in the insulator's conduction edge over the channel's valence edge was 0.68 eV off (root mean square), where 0.5 was allowed and predicting no change gives 0.70. A change of insulator was 0.69 eV off for electrons, against 0.64, and 0.87 for holes, against 0.92. Without silica, both were about twice as far off as predicting no change. Against internal photoemission, the conduction edges of insulators other than silica lay 0.5 eV too low on silicon, on average, and 0.5 eV too high on germanium. Barriers for holes were 0.7 eV too high on average, and Al₂O₃'s and HfO₂'s on silicon 0.9 to 2.3 eV too high. Nine of the alloy channels weren't compared, SiGe among them. The channel's gap, which the barrier for electrons subtracts, is unchecked, as are the density, the permittivity and the bonds.", "properties": {}}, "caveats": ["The potential feels no long-range field, and it sets where the ions near the interface end up, and so the interface's dipole. Melting eight pairs again in r²SCAN moved their mean barriers by up to 0.7 eV, and the standard errors leave that out.", "A stack has a gap if r²SCAN gives it over 0.3 eV at its one k-point. The others are averaged in, and the mean is unsound if they are the majority.", "By our own rule, a cell is partly crystallised if its cations' strongest Bragg peak is over half a perfect crystal's. Glassy ones have 0.15 to 0.4 of it, and some lie between.", "The hybrid's gaps of these glasses can miss those of real films by about 2 eV either way. Silica's is 9.9 eV against a measured 8.9 (Afanas'ev and Stesmans, 2000)."], "this_stack": {"electron_barrier_ev": 1.981, "hole_barrier_ev": 3.159, "r2scan_gap_at_one_k_point_ev": 1.282}, "mean_of_all_stacks": {"electron_barrier_ev": 2.218, "hole_barrier_ev": 2.922, "percent_with_a_gap": 100.0}, "partly_crystallised": false, "strongest_bragg_peak_of_the_cations": 0.193, "mean_atom_of_the_channel_faces": {"bonds_to_insulator_anions": 2.125, "bonds_to_insulator_cations": 0.5, "bonds_along_the_face": 0.0, "share_with_under_four_bonds": 0.0}, "largest_force_left_ev_angstrom": 0.297, "quench_ps": 13.8, "structure_from_learned_potential": {"lattice_angstrom": [[11.782, 0.0, 0.0], [0.0, 11.782, 0.0], [0.0, 0.0, 33.348]], "sites_fractional": [["Ga", 0.0532, 0.0439, 0.4502], ["In", 0.2834, 0.2636, 0.4522], ["Ga", 0.0141, 0.4948, 0.426], ["In", 0.2629, 0.7679, 0.4442], ["Ga", 0.4862, 0.9818, 0.4378], ["In", 0.8033, 0.288, 0.4369], ["Ga", 0.4873, 0.4951, 0.4345], ["In", 0.7069, 0.6979, 0.4487], ["As", 0.136, 0.3569, 0.3947], ["As", 0.3856, 0.1286, 0.3992], ["As", 0.1203, 0.888, 0.4026], ["As", 0.3844, 0.6363, 0.3955], ["As", 0.6214, 0.3722, 0.3973], ["As", 0.9025, 0.1228, 0.4009], ["As", 0.6255, 0.8659, 0.4005], ["As", 0.8758, 0.6296, 0.3985], ["Ga", 0.0058, 0.2485, 0.3527], ["In", 0.2512, 0.0037, 0.3536], ["Ga", 0.9987, 0.7569, 0.3553], ["In", 0.253, 0.5021, 0.3533], ["Ga", 0.5023, 0.2496, 0.3532], ["In", 0.7562, 0.0016, 0.3555], ["Ga", 0.5045, 0.7551, 0.3528], ["In", 0.7488, 0.502, 0.352], ["As", 0.1151, 0.125, 0.3091], ["As", 0.385, 0.375, 0.3091], ["As", 0.1151, 0.625, 0.3091], ["As", 0.385, 0.875, 0.3091], ["As", 0.6151, 0.125, 0.3091], ["As", 0.885, 0.375, 0.3091], ["As", 0.6151, 0.625, 0.3091], ["As", 0.885, 0.875, 0.3091], ["Ga", 0.0, 0.0, 0.265], ["In", 0.25, 0.25, 0.265], ["Ga", 0.0, 0.5, 0.265], ["In", 0.25, 0.75, 0.265], ["Ga", 0.5, 0.0, 0.265], ["In", 0.75, 0.25, 0.265], ["Ga", 0.5, 0.5, 0.265], ["In", 0.75, 0.75, 0.265], ["As", 0.1151, 0.375, 0.2208], ["As", 0.385, 0.125, 0.2208], ["As", 0.1151, 0.875, 0.2208], ["As", 0.385, 0.625, 0.2208], ["As", 0.6151, 0.375, 0.2208], ["As", 0.885, 0.125, 0.2208], ["As", 0.6151, 0.875, 0.2208], ["As", 0.885, 0.625, 0.2208], ["Ga", 0.0, 0.25, 0.1766], ["In", 0.25, 0.0, 0.1766], ["Ga", 0.0, 0.75, 0.1766], ["In", 0.25, 0.5, 0.1766], ["Ga", 0.5, 0.25, 0.1766], ["In", 0.75, 0.0, 0.1766], ["Ga", 0.5, 0.75, 0.1766], ["In", 0.75, 0.5, 0.1766], ["As", 0.1151, 0.125, 0.1325], ["As", 0.385, 0.375, 0.1325], ["As", 0.1151, 0.625, 0.1325], ["As", 0.385, 0.875, 0.1325], ["As", 0.6151, 0.125, 0.1325], ["As", 0.885, 0.375, 0.1325], ["As", 0.6151, 0.625, 0.1325], ["As", 0.885, 0.875, 0.1325], ["Ga", 0.999, 0.0067, 0.0882], ["In", 0.2501, 0.2492, 0.0868], ["Ga", 0.0003, 0.4999, 0.0874], ["In", 0.2491, 0.7504, 0.0886], ["Ga", 0.5007, 0.0001, 0.0893], ["In", 0.7451, 0.2535, 0.0869], ["Ga", 0.5076, 0.5002, 0.0875], ["In", 0.7516, 0.7454, 0.0882], ["As", 0.1294, 0.3912, 0.0414], ["As", 0.3834, 0.1157, 0.044], ["As", 0.1223, 0.885, 0.0451], ["As", 0.3985, 0.6423, 0.0434], ["As", 0.6272, 0.3898, 0.0409], ["As", 0.8842, 0.1299, 0.042], ["As", 0.6259, 0.884, 0.0458], ["As", 0.8805, 0.6181, 0.042], ["Ga", 0.9996, 0.2723, 0.0027], ["In", 0.2756, 0.9729, 0.9946], ["Ga", 0.9991, 0.7599, 0.0073], ["In", 0.3027, 0.4946, 0.9986], ["Ga", 0.4951, 0.2597, 0.0075], ["In", 0.782, 0.9704, 0.998], ["Ga", 0.5063, 0.7807, 0.9989], ["In", 0.7761, 0.498, 0.9831], ["Mg", 0.3878, 0.1255, 0.7644], ["O", 0.391, 0.71, 0.8148], ["O", 0.282, 0.4521, 0.8465], ["Mg", 0.9124, 0.2766, 0.9254], ["O", 0.4305, 0.8979, 0.9688], ["O", 0.5271, 0.1532, 0.7351], ["O", 0.8738, 0.6495, 0.6071], ["Mg", 0.29, 0.3052, 0.813], ["O", 0.7, 0.3297, 0.7658], ["O", 0.9768, 0.0621, 0.8851], ["O", 0.2227, 0.7995, 0.7683], ["O", 0.5078, 0.8664, 0.5543], ["O", 0.9504, 0.0389, 0.5853], ["Mg", 0.3032, 0.2233, 0.6095], ["Mg", 0.1439, 0.3735, 0.8783], ["Mg", 0.0441, 0.3285, 0.4961], ["O", 0.5666, 0.1946, 0.9649], ["Mg", 0.2859, 0.5403, 0.6298], ["O", 0.9089, 0.8898, 0.8133], ["O", 0.9656, 0.1473, 0.7495], ["O", 0.9836, 0.2568, 0.5438], ["Mg", 0.197, 0.151, 0.6855], ["Mg", 0.7366, 0.5812, 0.8895], ["O", 0.4431, 0.0378, 0.8979], ["O", 0.6336, 0.8766, 0.7125], ["O", 0.6102, 0.6503, 0.5667], ["O", 0.5824, 0.6728, 0.652], ["Mg", 0.0459, 0.8281, 0.7784], ["O", 0.6278, 0.1271, 0.5571], ["O", 0.662, 0.4642, 0.9376], ["O", 0.0147, 0.8455, 0.6343], ["O", 0.7227, 0.9257, 0.601], ["O", 0.4127, 0.8559, 0.4612], ["O", 0.8259, 0.2934, 0.6924], ["O", 0.7665, 0.2153, 0.9051], ["Mg", 0.5226, 0.0146, 0.589], ["Mg", 0.8739, 0.5972, 0.7173], ["Mg", 0.4912, 0.2003, 0.5287], ["O", 0.2007, 0.9576, 0.9379], ["Mg", 0.9847, 0.545, 0.6372], ["Mg", 0.2777, 0.398, 0.7179], ["Mg", 0.2153, 0.0668, 0.8112], ["O", 0.2672, 0.547, 0.7503], ["Mg", 0.0025, 0.203, 0.6047], ["Mg", 0.6616, 0.4059, 0.5039], ["Mg", 0.3711, 0.9913, 0.6655], ["O", 0.2689, 0.7523, 0.8905], ["Mg", 0.72, 0.4198, 0.7169], ["Mg", 0.2708, 0.1239, 0.5398], ["Mg", 0.9983, 0.1919, 0.8466], ["Mg", 0.2091, 0.7919, 0.6388], ["Mg", 0.7526, 0.6692, 0.6493], ["O", 0.1374, 0.2223, 0.8157], ["Mg", 0.112, 0.21, 0.7582], ["O", 0.3692, 0.5017, 0.6788], ["Mg", 0.6262, 0.2453, 0.5987], ["O", 0.1597, 0.1382, 0.5835], ["Mg", 0.8853, 0.0443, 0.7907], ["Mg", 0.1213, 0.4341, 0.5779], ["O", 0.8524, 0.5491, 0.8421], ["Mg", 0.7534, 0.8641, 0.8383], ["Mg", 0.5067, 0.2207, 0.6823], ["O", 0.826, 0.0086, 0.6719], ["O", 0.126, 0.5906, 0.6033], ["Mg", 0.0206, 0.5343, 0.9532], ["Mg", 0.5411, 0.7125, 0.8407], ["Mg", 0.2998, 0.6992, 0.7214], ["O", 0.3595, 0.3086, 0.7594], ["O", 0.5535, 0.4008, 0.7073], ["O", 0.9823, 0.3326, 0.8761], ["Mg", 0.4558, 0.5214, 0.7344], ["Mg", 0.0201, 0.732, 0.5891], ["Mg", 0.5246, 0.5676, 0.9318], ["Mg", 0.264, 0.6894, 0.5627], ["O", 0.3657, 0.8666, 0.709], ["O", 0.1579, 0.7158, 0.6906], ["O", 0.5196, 0.0571, 0.4865], ["O", 0.577, 0.707, 0.9579], ["Mg", 0.8778, 0.9258, 0.6236], ["Mg", 0.5321, 0.3127, 0.7584], ["O", 0.9612, 0.7252, 0.5328], ["O", 0.1505, 0.928, 0.8302], ["Mg", 0.5056, 0.7928, 0.6859], ["O", 0.0846, 0.6859, 0.969], ["Mg", 0.1102, 0.9845, 0.6112], ["Mg", 0.6001, 0.0098, 0.7511], ["Mg", 0.5377, 0.0428, 0.9462], ["O", 0.1099, 0.5243, 0.9027], ["Mg", 0.1498, 0.8716, 0.523], ["O", 0.027, 0.1926, 0.9574], ["O", 0.6236, 0.3982, 0.6243], ["Mg", 0.3773, 0.8803, 0.9088], ["O", 0.6943, 0.971, 0.942], ["Mg", 0.8035, 0.6378, 0.5516], ["Mg", 0.7148, 0.199, 0.8464], ["Mg", 0.7998, 0.9039, 0.7188], ["O", 0.8573, 0.2055, 0.8166], ["O", 0.9221, 0.3905, 0.9719], ["O", 0.0193, 0.9142, 0.7273], ["Mg", 0.5394, 0.505, 0.6602], ["O", 0.3341, 0.2574, 0.5121], ["O", 0.927, 0.4008, 0.4611], ["Mg", 0.1062, 0.5948, 0.733], ["Mg", 0.3721, 0.4051, 0.5431], ["O", 0.48, 0.687, 0.7346], ["O", 0.5687, 0.5794, 0.8743], ["Mg", 0.5257, 0.4277, 0.8544], ["Mg", 0.8651, 0.3488, 0.5638], ["O", 0.7747, 0.979, 0.5198], ["O", 0.894, 0.8449, 0.9769], ["O", 0.362, 0.4328, 0.4598], ["Mg", 0.7918, 0.3864, 0.6408], ["O", 0.5196, 0.839, 0.8771], ["Mg", 0.2534, 0.7951, 0.8308], ["O", 0.8742, 0.5899, 0.9291], ["Mg", 0.0024, 0.3301, 0.685], ["O", 0.8004, 0.2362, 0.6046], ["Mg", 0.1229, 0.1071, 0.9223], ["Mg", 0.355, 0.3474, 0.9287], ["Mg", 0.5043, 0.752, 0.6039], ["Mg", 0.5256, 0.9843, 0.8476], ["Mg", 0.8851, 0.8605, 0.5079], ["O", 0.6961, 0.0258, 0.8515], ["O", 0.1236, 0.4665, 0.5198], ["Mg", 0.621, 0.4868, 0.5764], ["O", 0.166, 0.83, 0.5796], ["O", 0.4801, 0.9643, 0.7895], ["Mg", 0.4151, 0.9345, 0.5128], ["O", 0.2267, 0.0788, 0.7472], ["Mg", 0.8817, 0.7589, 0.9271], ["O", 0.407, 0.1319, 0.5756], ["O", 0.1119, 0.1726, 0.4771], ["O", 0.0179, 0.9618, 0.4973], ["O", 0.4978, 0.9138, 0.6384], ["Mg", 0.0599, 0.6238, 0.5038], ["Mg", 0.0316, 0.0995, 0.5347], ["O", 0.6841, 0.3691, 0.8467], ["O", 0.2071, 0.9687, 0.6608], ["Mg", 0.8373, 0.6583, 0.7972], ["O", 0.3589, 0.5183, 0.9364], ["O", 0.7438, 0.5691, 0.7553], ["Mg", 0.6772, 0.0966, 0.5002], ["O", 0.3713, 0.3359, 0.9863], ["O", 0.118, 0.5881, 0.4504], ["O", 0.2364, 0.2433, 0.903], ["Mg", 0.6726, 0.8597, 0.5462], ["Mg", 0.379, 0.1753, 0.8795], ["Mg", 0.9786, 0.6043, 0.878], ["Mg", 0.2021, 0.918, 0.7227], ["O", 0.2618, 0.9834, 0.5142], ["O", 0.0086, 0.5086, 0.6952], ["O", 0.4793, 0.309, 0.8919], ["O", 0.0104, 0.7705, 0.8897], ["O", 0.6158, 0.1378, 0.6471], ["Mg", 0.7951, 0.0524, 0.9014], ["O", 0.1488, 0.301, 0.7116], ["O", 0.2796, 0.3899, 0.5951], ["Mg", 0.0117, 0.9133, 0.8602], ["Mg", 0.0046, 0.7902, 0.6888], ["O", 0.3581, 0.1518, 0.823], ["Mg", 0.3473, 0.5521, 0.8038], ["O", 0.7801, 0.5204, 0.6738], ["Mg", 0.8103, 0.2139, 0.7529], ["O", 0.0364, 0.1628, 0.6613], ["O", 0.8393, 0.7513, 0.6943], ["O", 0.7596, 0.7665, 0.8879], ["O", 0.5391, 0.3669, 0.5437], ["O", 0.2072, 0.7212, 0.504], ["O", 0.9789, 0.6719, 0.7628], ["Mg", 0.1411, 0.7925, 0.9259], ["O", 0.7662, 0.4702, 0.5456], ["O", 0.3528, 0.1692, 0.6635], ["Mg", 0.8528, 0.378, 0.8436], ["Mg", 0.6327, 0.8204, 0.9187], ["Mg", 0.6515, 0.9666, 0.6558], ["Mg", 0.2526, 0.5383, 0.4866], ["O", 0.9731, 0.3878, 0.615], ["O", 0.592, 0.5616, 0.4736], ["Mg", 0.7796, 0.1639, 0.6596], ["Mg", 0.6435, 0.7135, 0.7478], ["O", 0.7467, 0.7502, 0.5063], ["Mg", 0.6284, 0.2998, 0.9233], ["O", 0.3434, 0.6969, 0.6152], ["Mg", 0.6755, 0.4674, 0.7969], ["O", 0.7137, 0.2553, 0.4886], ["O", 0.5041, 0.4724, 0.7937], ["Mg", 0.4087, 0.8263, 0.769], ["Mg", 0.2651, 0.5827, 0.8932], ["O", 0.7614, 0.0408, 0.7539], ["Mg", 0.9721, 0.057, 0.701], ["Mg", 0.5122, 0.6428, 0.52], ["O", 0.3653, 0.5735, 0.5322], ["Mg", 0.7842, 0.0696, 0.5713], ["O", 0.6837, 0.7487, 0.8036]]}, "structure_after_r2scan": {"lattice_angstrom": [[11.782, 0.0, 0.0], [0.0, 11.782, 0.0], [0.0, 0.0, 33.348]], "sites_fractional": [["Ga", 0.0379, 0.0341, 0.4512], ["In", 0.2794, 0.2702, 0.4474], ["Ga", 0.003, 0.4886, 0.4278], ["In", 0.2532, 0.8033, 0.4549], ["Ga", 0.4826, 0.9732, 0.4379], ["In", 0.7931, 0.2858, 0.4391], ["Ga", 0.4723, 0.506, 0.4343], ["In", 0.696, 0.6897, 0.4507], ["As", 0.1281, 0.3568, 0.3942], ["As", 0.3828, 0.1239, 0.3986], ["As", 0.1117, 0.8856, 0.4027], ["As", 0.3671, 0.6484, 0.3983], ["As", 0.6102, 0.3724, 0.4002], ["As", 0.8937, 0.1231, 0.4013], ["As", 0.6236, 0.8604, 0.401], ["As", 0.8681, 0.6261, 0.4], ["Ga", 0.0008, 0.2445, 0.3528], ["In", 0.2465, 0.9996, 0.3541], ["Ga", 0.9952, 0.7522, 0.3561], ["In", 0.2526, 0.5034, 0.3544], ["Ga", 0.4989, 0.2461, 0.3535], ["In", 0.7523, 0.998, 0.3559], ["Ga", 0.4988, 0.7501, 0.3539], ["In", 0.7442, 0.4977, 0.3531], ["As", 0.1151, 0.125, 0.3091], ["As", 0.385, 0.375, 0.3091], ["As", 0.1151, 0.625, 0.3091], ["As", 0.385, 0.875, 0.3091], ["As", 0.6151, 0.125, 0.3091], ["As", 0.885, 0.375, 0.3091], ["As", 0.6151, 0.625, 0.3091], ["As", 0.885, 0.875, 0.3091], ["Ga", 0.0, 0.0, 0.265], ["In", 0.25, 0.25, 0.265], ["Ga", 0.0, 0.5, 0.265], ["In", 0.25, 0.75, 0.265], ["Ga", 0.5, 0.0, 0.265], ["In", 0.75, 0.25, 0.265], ["Ga", 0.5, 0.5, 0.265], ["In", 0.75, 0.75, 0.265], ["As", 0.1151, 0.375, 0.2208], ["As", 0.385, 0.125, 0.2208], ["As", 0.1151, 0.875, 0.2208], ["As", 0.385, 0.625, 0.2208], ["As", 0.6151, 0.375, 0.2208], ["As", 0.885, 0.125, 0.2208], ["As", 0.6151, 0.875, 0.2208], ["As", 0.885, 0.625, 0.2208], ["Ga", 0.0, 0.25, 0.1766], ["In", 0.25, 0.0, 0.1766], ["Ga", 0.0, 0.75, 0.1766], ["In", 0.25, 0.5, 0.1766], ["Ga", 0.5, 0.25, 0.1766], ["In", 0.75, 0.0, 0.1766], ["Ga", 0.5, 0.75, 0.1766], ["In", 0.75, 0.5, 0.1766], ["As", 0.1151, 0.125, 0.1325], ["As", 0.385, 0.375, 0.1325], ["As", 0.1151, 0.625, 0.1325], ["As", 0.385, 0.875, 0.1325], ["As", 0.6151, 0.125, 0.1325], ["As", 0.885, 0.375, 0.1325], ["As", 0.6151, 0.625, 0.1325], ["As", 0.885, 0.875, 0.1325], ["Ga", 0.9982, 0.0062, 0.0877], ["In", 0.2495, 0.2496, 0.0863], ["Ga", 0.9992, 0.5006, 0.0869], ["In", 0.2485, 0.7507, 0.0881], ["Ga", 0.5003, 0.9999, 0.0888], ["In", 0.7456, 0.2528, 0.0863], ["Ga", 0.5065, 0.5014, 0.0869], ["In", 0.7511, 0.7459, 0.0876], ["As", 0.1262, 0.3897, 0.0409], ["As", 0.3813, 0.1138, 0.0438], ["As", 0.1194, 0.8836, 0.0449], ["As", 0.3968, 0.641, 0.0428], ["As", 0.6254, 0.3897, 0.0405], ["As", 0.8822, 0.1268, 0.0411], ["As", 0.623, 0.8823, 0.045], ["As", 0.8773, 0.6154, 0.0417], ["Ga", 0.9974, 0.2689, 0.0018], ["In", 0.2735, 0.9696, 0.9945], ["Ga", 0.9965, 0.7569, 0.0069], ["In", 0.2973, 0.4928, 0.9985], ["Ga", 0.4938, 0.2576, 0.0073], ["In", 0.7778, 0.9679, 0.9966], ["Ga", 0.5031, 0.7781, 0.9976], ["In", 0.7728, 0.4943, 0.9816], ["Mg", 0.3737, 0.1047, 0.7643], ["O", 0.3784, 0.7105, 0.81], ["O", 0.2689, 0.4484, 0.8456], ["Mg", 0.9107, 0.2658, 0.9247], ["O", 0.4271, 0.8959, 0.9685], ["O", 0.4987, 0.1338, 0.7274], ["O", 0.8524, 0.6337, 0.6051], ["Mg", 0.2811, 0.3042, 0.8092], ["O", 0.6727, 0.2997, 0.7608], ["O", 0.9677, 0.0615, 0.8853], ["O", 0.1716, 0.7914, 0.7739], ["O", 0.4827, 0.8294, 0.5504], ["O", 0.9132, 0.0264, 0.5833], ["Mg", 0.2711, 0.1841, 0.5977], ["Mg", 0.1354, 0.3679, 0.8771], ["Mg", 0.0393, 0.3181, 0.4976], ["O", 0.5667, 0.1917, 0.9652], ["Mg", 0.2604, 0.521, 0.6284], ["O", 0.9085, 0.8903, 0.8146], ["O", 0.956, 0.1398, 0.7431], ["O", 0.9609, 0.2523, 0.5438], ["Mg", 0.1745, 0.1326, 0.6781], ["Mg", 0.7261, 0.5832, 0.8904], ["O", 0.4386, 0.0379, 0.8979], ["O", 0.6099, 0.8663, 0.7121], ["O", 0.5932, 0.6355, 0.5683], ["O", 0.5636, 0.6549, 0.6527], ["Mg", 0.0043, 0.8035, 0.7755], ["O", 0.5969, 0.1139, 0.5561], ["O", 0.6569, 0.4616, 0.9361], ["O", 0.9842, 0.834, 0.6345], ["O", 0.6903, 0.9084, 0.5999], ["O", 0.422, 0.848, 0.4647], ["O", 0.8056, 0.2721, 0.688], ["O", 0.7621, 0.215, 0.9018], ["Mg", 0.4985, 0.0053, 0.5919], ["Mg", 0.8565, 0.5736, 0.7175], ["Mg", 0.4582, 0.1802, 0.5261], ["O", 0.2002, 0.951, 0.9381], ["Mg", 0.9602, 0.5264, 0.6388], ["Mg", 0.2524, 0.3854, 0.7142], ["Mg", 0.2094, 0.07, 0.815], ["O", 0.2505, 0.5386, 0.7504], ["Mg", 0.9598, 0.1956, 0.603], ["Mg", 0.6236, 0.3984, 0.5007], ["Mg", 0.3484, 0.9691, 0.6682], ["O", 0.2619, 0.7428, 0.8896], ["Mg", 0.7004, 0.3963, 0.7117], ["Mg", 0.2256, 0.0997, 0.5226], ["Mg", 0.9864, 0.1877, 0.8443], ["Mg", 0.1916, 0.7777, 0.6416], ["Mg", 0.7323, 0.6475, 0.6486], ["O", 0.1266, 0.22, 0.8133], ["Mg", 0.1046, 0.1956, 0.7551], ["O", 0.3451, 0.4777, 0.6759], ["Mg", 0.5996, 0.2387, 0.5945], ["O", 0.133, 0.1048, 0.5736], ["Mg", 0.886, 0.0324, 0.7842], ["Mg", 0.0941, 0.4139, 0.579], ["O", 0.8432, 0.5433, 0.8464], ["Mg", 0.7485, 0.8577, 0.8356], ["Mg", 0.4714, 0.1997, 0.6752], ["O", 0.7936, 0.9954, 0.6692], ["O", 0.101, 0.5713, 0.6058], ["Mg", 0.0145, 0.532, 0.9541], ["Mg", 0.528, 0.7064, 0.8397], ["Mg", 0.27, 0.7017, 0.7325], ["O", 0.3369, 0.2953, 0.7539], ["O", 0.5348, 0.3945, 0.7058], ["O", 0.9743, 0.326, 0.8752], ["Mg", 0.4317, 0.5085, 0.7328], ["Mg", 0.0018, 0.7172, 0.5907], ["Mg", 0.5159, 0.5627, 0.9312], ["Mg", 0.2545, 0.6856, 0.5638], ["O", 0.3461, 0.8498, 0.7146], ["O", 0.1339, 0.7131, 0.6951], ["O", 0.5025, 0.0585, 0.4844], ["O", 0.5721, 0.7034, 0.9565], ["Mg", 0.8484, 0.9118, 0.6213], ["Mg", 0.5067, 0.2928, 0.7519], ["O", 0.9691, 0.737, 0.5326], ["O", 0.1714, 0.9423, 0.846], ["Mg", 0.4826, 0.771, 0.6863], ["O", 0.0841, 0.6819, 0.9696], ["Mg", 0.0813, 0.9768, 0.6137], ["Mg", 0.589, 0.0064, 0.7486], ["Mg", 0.5329, 0.0406, 0.9461], ["O", 0.1002, 0.5181, 0.9033], ["Mg", 0.1126, 0.8505, 0.5264], ["O", 0.0262, 0.1857, 0.9575], ["O", 0.6008, 0.3857, 0.6225], ["Mg", 0.3613, 0.8829, 0.9069], ["O", 0.6898, 0.9676, 0.9408], ["Mg", 0.7631, 0.6161, 0.5543], ["Mg", 0.7067, 0.1893, 0.8411], ["Mg", 0.7813, 0.8911, 0.7181], ["O", 0.8497, 0.1934, 0.8124], ["O", 0.9181, 0.3846, 0.9711], ["O", 0.9674, 0.9008, 0.7275], ["Mg", 0.5119, 0.4892, 0.6584], ["O", 0.3073, 0.244, 0.5084], ["O", 0.9202, 0.3907, 0.4627], ["Mg", 0.0858, 0.5833, 0.7337], ["Mg", 0.3406, 0.393, 0.5405], ["O", 0.4752, 0.6701, 0.7348], ["O", 0.5567, 0.5746, 0.8735], ["Mg", 0.5154, 0.4218, 0.8536], ["Mg", 0.8092, 0.3083, 0.5445], ["O", 0.746, 0.9664, 0.5191], ["O", 0.8905, 0.8423, 0.9771], ["O", 0.3535, 0.433, 0.4605], ["Mg", 0.7798, 0.371, 0.6338], ["O", 0.5056, 0.8345, 0.8755], ["Mg", 0.2423, 0.7972, 0.8304], ["O", 0.8663, 0.5916, 0.9315], ["Mg", 0.9835, 0.3184, 0.6821], ["O", 0.7728, 0.222, 0.5995], ["Mg", 0.1198, 0.0998, 0.9203], ["Mg", 0.3469, 0.3425, 0.9294], ["Mg", 0.4853, 0.7337, 0.6052], ["Mg", 0.5178, 0.9808, 0.8474], ["Mg", 0.8653, 0.8529, 0.5099], ["O", 0.6867, 0.0185, 0.8507], ["O", 0.1159, 0.4562, 0.5212], ["Mg", 0.5849, 0.4715, 0.574], ["O", 0.1511, 0.8181, 0.5831], ["O", 0.475, 0.9639, 0.789], ["Mg", 0.3968, 0.9365, 0.5169], ["O", 0.212, 0.0602, 0.7514], ["Mg", 0.8709, 0.7609, 0.9265], ["O", 0.3696, 0.0759, 0.5613], ["O", 0.0961, 0.1565, 0.481], ["O", 0.9914, 0.9556, 0.4969], ["O", 0.4711, 0.8924, 0.6386], ["Mg", 0.0482, 0.6141, 0.506], ["Mg", 0.9984, 0.0889, 0.5354], ["O", 0.6713, 0.3587, 0.8429], ["O", 0.1842, 0.9501, 0.6647], ["Mg", 0.8134, 0.6299, 0.7978], ["O", 0.3506, 0.5139, 0.9367], ["O", 0.7279, 0.5412, 0.7548], ["Mg", 0.6573, 0.091, 0.5001], ["O", 0.3692, 0.3344, 0.9871], ["O", 0.1023, 0.5811, 0.4525], ["O", 0.2298, 0.2392, 0.9028], ["Mg", 0.6493, 0.8439, 0.5455], ["Mg", 0.3739, 0.1751, 0.8785], ["Mg", 0.9709, 0.6027, 0.8794], ["Mg", 0.179, 0.9071, 0.7269], ["O", 0.2348, 0.9447, 0.5009], ["O", 0.9952, 0.4926, 0.6969], ["O", 0.4723, 0.3077, 0.8931], ["O", 0.0026, 0.7694, 0.89], ["O", 0.5825, 0.1186, 0.6405], ["Mg", 0.7879, 0.05, 0.8989], ["O", 0.1323, 0.2782, 0.705], ["O", 0.2535, 0.3606, 0.592], ["Mg", 0.0135, 0.9144, 0.8606], ["Mg", 0.9767, 0.7771, 0.6884], ["O", 0.3546, 0.1553, 0.8216], ["Mg", 0.3351, 0.5482, 0.8037], ["O", 0.7741, 0.4995, 0.6708], ["Mg", 0.7987, 0.2008, 0.7505], ["O", 0.0209, 0.1258, 0.6529], ["O", 0.8082, 0.7293, 0.6964], ["O", 0.7486, 0.7623, 0.8866], ["O", 0.5098, 0.3439, 0.5423], ["O", 0.1977, 0.7086, 0.5064], ["O", 0.951, 0.6487, 0.7633], ["Mg", 0.1362, 0.7875, 0.9253], ["O", 0.7307, 0.4528, 0.5432], ["O", 0.328, 0.1398, 0.653], ["Mg", 0.8368, 0.3754, 0.8485], ["Mg", 0.621, 0.8195, 0.9166], ["Mg", 0.6255, 0.9453, 0.6559], ["Mg", 0.2425, 0.5437, 0.4863], ["O", 0.96, 0.3647, 0.6217], ["O", 0.5735, 0.5635, 0.4751], ["Mg", 0.7429, 0.1497, 0.6564], ["Mg", 0.6424, 0.6922, 0.7425], ["O", 0.7373, 0.7345, 0.5094], ["Mg", 0.6235, 0.2959, 0.9222], ["O", 0.3241, 0.679, 0.6176], ["Mg", 0.6501, 0.436, 0.7912], ["O", 0.7156, 0.2512, 0.4948], ["O", 0.4813, 0.4556, 0.7932], ["Mg", 0.4346, 0.8171, 0.7671], ["Mg", 0.2551, 0.5759, 0.8933], ["O", 0.7495, 0.0299, 0.7526], ["Mg", 0.9444, 0.0443, 0.6962], ["Mg", 0.4902, 0.6591, 0.5222], ["O", 0.3552, 0.5645, 0.5345], ["Mg", 0.7497, 0.0521, 0.5714], ["O", 0.6754, 0.7399, 0.8]]}, "definitions": "The barrier for holes is the channel's valence edge less the insulator's, and that for electrons is the insulator's conduction edge less the channel's. By our own rule, the glass's valence edge passes over one filled level for every 20 anions, which in oxides usually puts it 0.2 to 0.7 eV under the highest, and with nitrogen can put it further. Its conduction edge passes over up to as many empty levels that are spread over fewer than ten atoms.", "run_times": ["r²SCAN and HSE06 on the channel's crystal in our DFT code (8 atoms): 279 s on 16 vCPUs (AMD EPYC).", "melt, quench and vibrations of the glass with PET-MAD, 6 runs (132 atoms): 2,167 to 2,276 s each on 4 vCPUs (AMD EPYC).", "r²SCAN relaxation of the glass in our DFT code, 6 runs (132 atoms): 111 to 925 s each on 16 vCPUs (AMD EPYC, Intel Xeon).", "levels of the glass in our DFT code, once with HSE06 and twice with dielectric-dependent PBE0, 6 runs (132 atoms): 323 to 548 s each on 16 vCPUs (AMD EPYC).", "melt and quench of the insulator on the channel with PET-MAD, 10 runs (282 atoms): 1,409 to 3,086 s each on 16 vCPUs (AMD EPYC).", "r²SCAN relaxation of the stack in our DFT code, 10 runs (282 atoms): 256 to 547 s each on 16 vCPUs (AMD EPYC, Intel Xeon)."]}